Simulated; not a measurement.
{"formula": "Tl6SeI4", "space_group": "P4/mnc", "property": "the band gap in LAK, TASK, mTASK or HLE17, semilocal stand-ins for a hybrid", "method": {"name": "a meta-GGA made for gaps, starting from the crystal as relaxed in r²SCAN+rVV10", "program": "VASP 6.6.1", "settings": {"functional": "HLE17"}, "run_in": "HLE17", "in_general": "Each meta-GGA is self-consistent on the ground state's structure and magnetic order, without spin–orbit coupling. Against measured gaps, our mean signed errors for s–p semiconductors and for insulators over 4.5 eV were: TASK +0.1 and −0.5 eV, mTASK +0.4 and +0.5, LAK −0.2 and −2.4, HLE17 −0.3 and −1.7, and r²SCAN −0.6 and −2.5. All were low for oxides with empty d shells, and TASK averaged −0.7 in oxides and fluorides. VASP gives the levels, and our own scripts find the band edges. Any check in GPAW calls Libxc through a wrapper of our own for LAK and HLE17, and makes some of its PAW files afresh.", "caveats": ["HLE17's authors scaled its exchange and correlation empirically, partly to match semiconductors' measured band gaps, and this crystal may have been among those used."]}, "values": {"band_gap_in_HLE17_in_eV": 2.24, "excess_of_the_least_direct_gap_over_the_band_gap_in_HLE17_in_eV": 0}, "structure": {"cell": {"a": 9.126, "c": 9.696}, "sites": [["Tl", "4e", 0, 0, 0.3064], ["Tl", "8h", 0.1106, 0.3181, 0], ["Se", "2a", 0, 0, 0], ["I", "8g", 0.1632, 0.6632, 0.25]], "relaxed_in": "r²SCAN+rVV10", "starting_structure": "a measured one from the Crystallography Open Database"}, "notes_on_the_results": {"notes": ["Band gap in HLE17, by VASP, on the structure that r²SCAN+rVV10 gave: 2.24 eV, direct, at Γ.", "Band gap in r²SCAN+rVV10 itself, by our DFT code in the ground state: 1.67 eV, direct, at Γ."]}, "run_times": {"this_calculation": ["VASP, HLE17 ground state and band-edge search (22 atoms, 3×3×3 k-mesh): 16 min on 16 vCPUs (AMD EPYC)."]}}